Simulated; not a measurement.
{"formula": "CuSn2Sb3", "space_group": "Cc", "property": "surface energy and work function", "of": {"face": "(1 1 0)", "terminations": ["Cu, with Sb at 0.49 Å beneath it as cut", "Sb, with Cu at 0.67 Å beneath it as cut"]}, "method": {"name": "r²SCAN+rVV10 on a slab", "program": "dft", "known_error": "In our r²SCAN tests, work functions were 0.2 eV too low on average and up to 0.7 (37 faces of 16 crystals), and five elements' mean surface energies within 21% of measurement; compounds' are untested."}, "notes": ["The surface stress is rough: in our test on one face of a metal, it went from 0.8 to 1.9 N/m with the mesh and the thickness.", "The cut breaks 5.1 Cu–Sb (2.52 to 2.54 Å) and 3.4 Sn–Sb (2.82 to 2.85 Å) bonds per nm², for the two new faces together.", "The slab's two sides differ, so its energy and stress are their means, and any pair of numbers is in the order of the terminations.", "The slab is bare and stoichiometric. A learned potential (PET-OMat) chose its cut and starting positions, from which r²SCAN+rVV10 relaxed it, with its middle held. A reconstruction may have been missed, and no other thickness was tried.", "The values leave out spin–orbit coupling."], "caution": "Some of these results are doubtful; see the notes after them.", "values": {"mean_surface_energy_J_per_m2": 0.69, "work_function_eV": [4.53, 4.84], "mean_tensile_surface_stress_averaged_over_directions_N_per_m": 1.0, "outer_atoms_move_out_from_slab_middle_A": [{"Cu": -0.95}, {"Sb": -0.26}]}, "structure": {"cell": {"a": 7.728, "b": 13.352, "c": 7.716, "beta": 109.68}, "sites": [["Cu", "4a", 0, 0.0805, 0], ["Sn", "4a", 0.0046, 0.2453, 0.5131], ["Sn", "4a", 0.023, 0.4178, 0.0136], ["Sb", "4a", 0.3488, 0.0826, 0.1227], ["Sb", "4a", 0.3939, 0.2642, 0.6215], ["Sb", "4a", 0.4093, 0.4332, 0.1558]], "relaxed_in": "r²SCAN+rVV10", "starting_structure": "a calculated one from the Alexandria database", "slab": {"atoms": 24, "thickness_A": 12.8, "surface_cell": {"a": 7.71, "b": 7.72, "gamma": 99.7}}}, "ground_state": {"method": "r²SCAN+rVV10", "program": "dft", "energy_above_hull_meV_per_atom": 39, "magnetic_order": "none"}, "notes_on_the_results": {"notes": ["Relaxing moves Cu atoms by up to 1.0 Å, so the values are of a face that has rearranged, and may no longer end as it was cut.", "Another cut of this face gives 0.69 J/m², as the mean of its two sides."]}, "run_times": {"this_property": ["The learned potential PET-OMat, first guess at the structure, which DFT may not use (12 atoms): 12 s on 4 vCPUs (AMD EPYC).", "The learned potential PET-OMat, screening and relaxations of candidate slabs, 4 runs (at most 112 atoms): from 53 s (1 face) to 6.7 min (14 faces) on 16 vCPUs, summing to 10 min.", "r²SCAN+rVV10 relaxation in a fixed cell (24 atoms, 25 k-points, cell with vacuum, 6 steps): 97 s on 16 vCPUs (AMD EPYC).", "r²SCAN+rVV10 single point (24 atoms, 64 k-points, cell with vacuum): 2.1 min on 16 vCPUs (AMD EPYC).", "r²SCAN+rVV10 single point (12 atoms, 576 k-points): 6.0 min on 4 vCPUs (AMD EPYC 7R13).", "r²SCAN+rVV10 single point (12 atoms, 490 k-points): 5 s on one H100 GPU.", "r²SCAN+rVV10 relaxation in a fixed cell, 4 runs (cell with vacuum): from 85 s (24 atoms, 25 k-points, 6 steps) to 9.2 min (48 atoms, 15 k-points, 11 steps) on 16 vCPUs (Intel Xeon), summing to 15 min.", "r²SCAN+rVV10 single point, 6 runs: from 55 s (24 atoms, 49 k-points, cell with vacuum) to 5.8 min (48 atoms, 28 k-points, cell with vacuum) on 16 vCPUs (Intel Xeon), summing to 15 min.", "Together these used 12 vCPU-hours and 5 s of an H100.", "These runs were for 5 cuts of its faces together."]}}